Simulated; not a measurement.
{"formula": "LiY5S6", "space_group": "C2/m", "property": "relaxed structure and formation energy", "method": {"name": "r²SCAN", "program": "dft", "known_error": "On compounds other than oxides and halides in our tests, it missed measured formation enthalpies by 0.06 eV per atom and volumes by 1.6% on average. Its competing phases and elements may have used any of our builds. Put on one zero, their energies agreed within 0.13 meV per atom in nine of ten, but about one magnetic run in fifty ended in another state."}, "notes": ["A learned potential took the relaxation's first steps, and DFT finished it. No distortion of lower symmetry was looked for, except any that an order of spins or orbitals brings, so the crystal may be unstable against one.", "The hull is built from a list of measured and predicted phases of these elements, in the same method. Most of those were relaxed by a learned potential and then loosely by DFT, which in a few left the potential's cell as it was.", "In our tests the cohesive energies of 22 transition metals missed by 0.4 eV per atom on average, and a compound carries its elements' errors in proportion.", "The states at the Fermi level are averaged over about 0.1 eV.", "A label such as Y1 counts that element's sites, in the structure's order.", "The formation energy is relative to bcc Li, hcp Y (ferromagnetic in r²SCAN, unlike the real metal; the moments lower that metal by about 40 meV per Y atom) and orthorhombic S₈.", "Our list of phases has no other structure of this formula, so none was compared."], "values": {"formation_energy_eV_per_atom": -2.236, "energy_above_hull_meV_per_atom": 3, "cohesive_energy_eV_per_atom": 5.56, "band_gap_eV": 0.0, "states_at_fermi_level_per_eV_per_atom": 0.35, "unenhanced_sommerfeld_coefficient_mJ_per_K2_per_mol_of_atoms": 0.83, "density_g_per_cm3": 4.29, "volume_Å3_per_atom": 20.75, "magnetic_order": "none", "dimensions_of_bonding": 3, "is_polar": false, "nearest_neighbours_Å": {"Li–S": 2.68, "Y–S": 2.74}, "neighbours": {"Li": "6 S (2 at 2.68 and 4 at 2.70 Å) [LiS₆ octahedron]", "Y1": "6 S (4 at 2.74 and 2 at 2.82 Å) [YS₆ octahedron]", "Y2": "6 S (2 at 2.74 and 4 at 2.76 Å) [YS₆ octahedron]", "Y3": "6 S (4 at 2.74 and 2 at 2.81 Å) [YS₆ octahedron]", "S1": "1 Li at 2.68 Å and 5 Y (4 at 2.74 and 1 at 2.82 Å)", "S2": "1 Li at 2.70 Å and 5 Y (2 at 2.74, 2 at 2.76 and 1 at 2.81 Å)"}, "shortest_distances_of_other_pairs_Å": {"Y–Y": 3.85, "Li–Y": 3.88}, "lowest_mixture_of_other_formulas": [{"formula": "LiY3S4", "space_group": "Pm-3m", "share_of_atoms": 0.667, "formation_energy_eV_per_atom": -2.226, "structure_is_from": "Alexandria"}, {"formula": "YS", "space_group": "Fm-3m", "share_of_atoms": 0.333, "formation_energy_eV_per_atom": -2.264, "structure_is_from": "the Materials Project"}], "energy_above_that_mixture_meV_per_atom": 3}, "structure": {"cell": {"a": 6.727, "b": 11.67, "c": 6.732, "beta": 109.55}, "sites": [["Li", "2a", 0, 0, 0], ["Y", "2d", 0, 0.5, 0.5], ["Y", "4g", 0, 0.3343, 0], ["Y", "4h", 0, 0.1652, 0.5], ["S", "4i", 0.2441, 0, 0.7567], ["S", "8j", 0.2455, 0.1635, 0.2469]], "relaxed_in": "r²SCAN", "before_relaxation": {"source": "a calculated one from the Alexandria database", "space_group": "C2/m", "cell": {"a": 6.735, "b": 11.694, "c": 6.757, "beta": 109.55}, "sites": [["Li", "2a", 0, 0, 0], ["Y", "2d", 0, 0.5, 0.5], ["Y", "4g", 0, 0.3342, 0], ["Y", "4h", 0, 0.1657, 0.5], ["S", "4i", 0.2429, 0, 0.7574], ["S", "8j", 0.2446, 0.163, 0.2461]]}}, "notes_on_the_results": {"notes": ["Through its 6 S, Li shares edges with 12 Y, and corners with 6 Y. Through their 6 S, Y1 and Y3 each share edges with 2 Li and 10 Y, and corners with 2 Li and 4 Y (Y–S–Y 177 to 178°). Through its 6 S, Y2 shares edges with 3 Li and 9 Y, and corners with 6 Y (Y–S–Y 177 to 178°).", "The relaxed crystal is itself among the listed phases, one from Alexandria.", "No lower state came from starting with parallel spins."]}, "run_times": {"relaxation_and_ground_state": ["The learned potential PET-MAD, first guess at the structure, which DFT may not use (12 atoms): 13 s on 4 vCPUs (AMD EPYC).", "r²SCAN single point, 2 runs (12 atoms): 11 s (135 k-points, light settings) and 16 s (36 k-points, spin-polarised) on 4 vCPUs (Intel Xeon).", "r²SCAN single point, 3 runs (12 atoms): from 8 s (360 k-points) to 9 s (135 k-points, spin-polarised, light settings) on 16 vCPUs (Intel Xeon), summing to 25 s.", "r²SCAN relaxation (12 atoms, 180 k-points, 5 steps): 7 s on 16 vCPUs (AMD EPYC).", "r²SCAN single point with band energies (12 atoms, 192 k-points, bands at 269 k-points): 18 s on 16 vCPUs (Intel Xeon).", "Together these used 16 vCPU-minutes."]}}